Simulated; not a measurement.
{"formula": "Pb2CdTeO6", "space_group": "C2/c", "property": "band gap", "method": {"name": "HSE06, without phonons or spin–orbit coupling, but for the values that name the coupling", "program": "dft", "known_error": "In our tests on 150 semiconductors to which it gave 1 to 4 eV, HSE06 missed the measured gap by 0.3 eV on average, and was up to about 1 eV too narrow in ionic ones."}, "notes": ["The change that spin–orbit coupling makes to the gap is from HSE06 made self-consistent with it.", "Coordinates of k are in the reciprocal axes of the conventional cell."], "structure": {"cell": {"a": 10.112, "b": 5.728, "c": 10.21, "beta": 107.28}, "sites": [["Pb", "8f", 0.1294, 0.2304, 0.6219], ["Cd", "4e", 0, 0.2552, 0.25], ["Te", "4c", 0.25, 0.25, 0], ["O", "8f", 0.0992, 0.1992, 0.0785], ["O", "8f", 0.1553, 0.05, 0.8493], ["O", "8f", 0.1642, 0.4733, 0.3998]], "relaxed_in": "r²SCAN", "starting_structure": "a calculated one from the Open Quantum Materials Database"}, "values": {"band_gap_eV": 3.21, "gap_type": "indirect", "valence_top_at": "zone-boundary point k = (0.5, 0.5, −0.5)", "conduction_bottom_at": "Γ", "least_direct_gap_eV": 3.75, "least_direct_gap_at": "Γ", "band_gap_with_spin_orbit_eV": 3.18, "least_direct_gap_with_spin_orbit_eV": 3.73}, "ground_state": {"method": "r²SCAN", "program": "dft", "energy_above_hull_meV_per_atom": 5, "band_gap_eV": 2.47, "band_gap_with_spin_orbit_eV": 2.45, "magnetic_order": "none"}, "run_times": {"this_property": ["HSE06 single point with band energies, 2 runs (20 atoms): 21 s (15 k-points, bands at 2 k-points) and 33 s (32 k-points, bands at 1 k-point) on 16 vCPUs (AMD EPYC).", "HSE06+SOC single point with band energies (20 atoms, 15 k-points, bands at 2 k-points): 2.0 min on 32 vCPUs (AMD EPYC).", "Together these used 79 vCPU-minutes."]}}